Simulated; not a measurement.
{"formula": "Ba2InTaO6", "space_group": "Fm-3m", "property": "elastic stiffness", "method": {"name": "r²SCAN, from the stresses under strains of about 1% with the atoms relaxed, at 0 K", "program": "dft", "known_error": "In our tests of r²SCAN on semiconductors and insulators without moments, the bulk modulus was typically 6% from the measured one (167 crystals), and the shear modulus 4%, mostly too high (57)."}, "notes": ["The constants are the independent ones, in Voigt's notation.", "The first three moduli are a polycrystal's, as Hill's means of Reuss's and Voigt's bounds, and they give the sound speeds and the Debye temperature. The hydrostatic bulk modulus is a single crystal's, in the limit of zero pressure. The minimum conductivity is Cahill's estimate of what vibrations alone would carry in the same solid fully disordered, at high temperature, and isn't the crystal's.", "An elastically stable crystal can still have unstable vibrations.", "The values leave out spin–orbit coupling.", "The remaining notes are on the crystal's structure and ground state.", "In a wide-gap oxide of Ti, V, Nb, Ta, Mo or W, the gap in r²SCAN is typically 0 to 15% below the measured edge of absorption, by our tests."], "structure": {"cell": {"a": 8.305}, "sites": [["Ba", "8c", 0.25, 0.25, 0.25], ["In", "4a", 0, 0, 0], ["Ta", "4b", 0.5, 0.5, 0.5], ["O", "24e", 0.2604, 0, 0]], "relaxed_in": "r²SCAN", "starting_structure": "a calculated one from the Materials Project"}, "values": {"bulk_modulus_GPa": 160, "shear_modulus_GPa": 89.2, "young_modulus_GPa": 226, "poisson_ratio": 0.26, "elastically_stable": true, "elastic_constants_GPa": {"C11": 278, "C12": 100, "C44": 89.5}, "density_g_per_cm3": 7.73, "hydrostatic_bulk_modulus_GPa": 160, "bulk_modulus_bounds_GPa": [160, 160], "shear_modulus_bounds_GPa": [89.2, 89.2], "universal_anisotropy_index": 0.0, "bulk_over_shear_modulus": 1.79, "young_moduli_along_x_y_z_GPa": [225, 225, 225], "linear_compressibilities_along_x_y_z_per_TPa": [2.09, 2.09, 2.09], "longitudinal_sound_speed_km_per_s": 6.01, "transverse_sound_speed_km_per_s": 3.4, "mean_sound_speed_km_per_s": 3.78, "debye_temperature_K": 463, "minimum_lattice_thermal_conductivity_W_per_m_K": 1.2}, "ground_state": {"method": "r²SCAN", "program": "dft", "energy_above_hull_meV_per_atom": 0, "magnetic_order": "none"}, "run_times": {"this_property": ["r²SCAN relaxation in a fixed cell for the elastic constants, 2 runs (10 atoms, 5×5×5 k-mesh): 17 s (6 steps) and 44 s (5 steps) on 4 vCPUs (AMD EPYC)."]}}